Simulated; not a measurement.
{"material": "amorphous SiO₂/largely crystalline HfO₂ with an oxide layer of 75% Ac and 25% Ga", "family": "dipole layers between amorphous silica and largely crystalline hafnia", "design": {"dopant": "Ac", "codopant": "Ga", "share": 25}, "added_cations_1e14_per_cm2": {"Ac": 5.44, "Ga": 1.81}, "method": "Learned potentials made this structure. NEP89 quenched the two films, and PET-MAD relaxed them, and then, with every mass set to 25 u, melted the middle of the stack at 5000 K, held it at 3200 K for 4.5 ps, cooled it to 1400 K in 9 ps and then to 100 K, and relaxed it. r²SCAN at 500 eV (PAW, Γ point, dipole correction) then relaxed it for up to 12 steps, towards 0.12 eV/Å. Atoms tagged 0 stayed where the potentials put them, and those tagged 2 moved as one body. The undoped stacks' and crystalline oxides' values were calculated beforehand in the DFT code, with the same PAW files. A threshold shift is the vacuum step of a blank, which is the same stack with a layer of HfO₂, less this stack's.", "check_against_measurements": "This method missed its check: for six elements, differences between mean shifts were 0.32 V off, where 0.25 was allowed and predicting no change gives 0.44. That supports a large change's direction, and not its size. The other quantities are unchecked. No measured shift was compared for Ac. No measured shift was compared for Ga.", "limits": "There is no silicon channel, gate metal or fixed charge, and the layer was put at the interface by hand. The potentials have no explicit long-range electrostatics. PET-MAD's energies favour large dipoles more than r²SCAN's do, so it probably exaggerates differences between layers. The slab's free faces can set its gap. The melt's height is fixed by an assumed volume for each oxide, which the added thickness mostly repeats.", "note": "This is one small glass. Its step scatters from glass to glass by 0.6 to 1.2 V, depending on the layer, so only the mean of many is a prediction. A state's shares are as the DFT code divides it among the atoms, and another division would give other shares.", "zero_of_the_shifts": "The blank only adds HfO₂ to HfO₂, which should shift nothing, yet its vacuum step lies 0.26 ± 0.05 V from that of the stack with no layer, for an unknown cause. So the zero of these shifts is unsure by about that much, and those from the blank were mostly more negative than the measured ones.", "threshold_shift_of_all_cells_V": {"mean": -0.491, "standard_error": 0.072, "cells": 126, "mean_from_the_stack_with_no_layer": -0.238}, "r2SCAN": {"vacuum_step_hafnia_less_silica_eV": -1.718, "slab_gap_eV": 3.58, "highest_filled_state_shares": {"O": 0.93, "Si": 0.02, "Hf": 0.0, "Ac": 0.05, "Ga": 0.0}, "lowest_empty_state_shares": {"O": 0.4, "Si": 0.0, "Hf": 0.6, "Ac": 0.0, "Ga": 0.0}, "threshold_shift_V": 0.352, "largest_force_left_eV_per_angstrom": 0.083, "dopants": {"Ac": {"effective_coordination_number": 5.75, "oxygen_bond_angstrom": 2.539, "share_of_its_oxygens_on_Si": 0.7, "share_of_its_oxygens_on_Hf": 0.37}, "Ga": {"effective_coordination_number": 3.97, "oxygen_bond_angstrom": 1.854, "share_of_its_oxygens_on_Si": 0.43, "share_of_its_oxygens_on_Hf": 0.57}}, "Si_O_Si_bridges": 37, "oxygens_on_one_Si": 22, "O_O_bonds": 0}, "structure_from_the_learned_potentials": {"cell_angstrom": [10.5, 10.5, 30.0], "elements": "O O O O O Si Si O Si Si Si Si O O O O O O Si O O O Si O Si Si O Si Si O O O O O O Si O O O O Si O O O O Si Si Si O O O Si Si Si O O O O O O O Si O O O Si O O Si Si O O Hf O O O Hf Hf O O O O Hf O O Hf O O Hf O Hf O O O Hf O O O O O Hf Hf O O O O O O O Hf O O O O O O O Hf Hf Hf Hf O O O O O Hf O O Hf Hf O O Hf Hf O O Hf Hf O Hf Hf O O O O Ac O Ga Ac Ga Ac O O O O O Ac Ac O Ac O O O", "tags": "00011101110100101100001110110011101000110001010010101100001001111000111112211211212111211122221112222112222221121112112221112222221211211211122111111111111111111111", "positions_angstrom": [[0.65, 7.372, 8.823], [7.923, 1.244, 9.052], [8.606, 9.774, 6.039], [2.698, 4.143, 11.168], [3.114, 0.019, 11.047], [7.599, 7.02, 10.192], [7.054, 9.508, 6.481], [7.46, 8.661, 13.745], [8.26, 2.807, 9.391], [6.438, 4.51, 11.087], [3.577, 5.791, 7.414], [2.694, 7.468, 15.543], [9.646, 9.429, 8.346], [1.666, 3.479, 5.487], [9.018, 7.894, 10.379], [0.365, 2.667, 7.585], [0.994, 1.458, 11.476], [5.295, 8.691, 15.24], [6.63, 6.561, 7.217], [2.725, 1.775, 7.108], [2.504, 6.864, 6.815], [7.392, 6.573, 8.661], [1.793, 2.675, 15.928], [2.886, 1.606, 15.499], [6.845, 9.106, 15.204], [6.426, 0.661, 8.789], [5.639, 0.551, 10.213], [10.096, 2.286, 11.598], [10.016, 9.482, 6.778], [9.395, 3.806, 5.714], [9.688, 2.852, 10.125], [7.638, 5.631, 11.016], [5.266, 9.906, 12.45], [0.58, 0.2, 6.595], [7.089, 3.178, 10.447], [1.262, 1.297, 7.598], [8.175, 3.65, 8.027], [7.003, 2.709, 5.788], [6.057, 4.43, 12.645], [6.527, 7.981, 10.869], [0.353, 3.848, 6.438], [1.536, 0.612, 9.027], [5.041, 6.431, 7.505], [4.603, 1.936, 12.334], [3.737, 4.37, 6.668], [1.505, 9.092, 17.503], [5.783, 1.675, 6.097], [3.136, 2.977, 6.103], [10.274, 3.624, 12.534], [4.432, 2.27, 5.37], [9.208, 1.006, 18.622], [7.929, 3.869, 6.44], [3.535, 5.249, 10.365], [1.584, 0.259, 10.583], [6.676, 9.743, 8.054], [6.801, 7.912, 6.312], [5.627, 1.62, 7.731], [6.175, 0.134, 5.655], [1.743, 7.711, 18.425], [0.434, 5.36, 7.055], [0.163, 8.031, 6.362], [10.285, 8.522, 9.541], [0.608, 9.413, 10.643], [3.479, 6.532, 11.393], [0.966, 3.347, 14.658], [0.928, 6.899, 7.268], [2.892, 5.455, 8.845], [7.207, 5.324, 6.33], [4.576, 0.544, 11.546], [9.929, 3.792, 14.147], [5.15, 4.911, 10.18], [6.62, 5.134, 16.154], [10.049, 3.07, 18.28], [1.547, 0.144, 22.617], [10.291, 8.249, 24.627], [3.897, 4.446, 14.401], [4.714, 4.532, 16.476], [3.294, 1.561, 23.101], [9.744, 5.338, 14.458], [10.348, 1.271, 21.083], [6.795, 0.191, 24.572], [3.208, 1.612, 20.96], [10.292, 6.809, 23.104], [4.141, 5.444, 18.389], [8.337, 2.986, 17.242], [8.174, 5.121, 20.448], [5.042, 7.924, 22.814], [3.676, 6.391, 16.254], [1.526, 7.572, 20.439], [5.704, 2.778, 15.273], [5.043, 9.397, 24.202], [8.554, 5.395, 22.618], [3.293, 0.192, 24.573], [8.54, 7.921, 22.816], [4.844, 9.593, 20.505], [5.131, 7.958, 19.57], [1.579, 5.477, 19.706], [6.789, 8.25, 24.63], [5.043, 2.675, 22.81], [6.795, 5.44, 24.573], [5.043, 4.147, 24.201], [1.962, 3.866, 20.806], [0.021, 9.029, 16.906], [10.296, 5.44, 24.577], [3.293, 5.442, 24.575], [3.294, 8.251, 24.628], [8.554, 0.144, 22.618], [1.546, 5.394, 22.618], [10.295, 0.189, 24.575], [8.724, 8.082, 20.396], [9.286, 3.577, 20.072], [8.544, 2.672, 22.815], [5.005, 2.889, 17.881], [0.024, 9.129, 20.268], [2.834, 9.334, 20.604], [1.543, 7.922, 22.817], [0.144, 4.854, 17.574], [1.572, 0.499, 20.273], [3.292, 6.812, 23.103], [6.791, 6.811, 23.104], [1.544, 9.397, 24.203], [3.862, 4.058, 20.562], [6.383, 4.398, 19.997], [9.02, 1.294, 12.214], [5.048, 0.148, 22.617], [10.295, 3.0, 24.625], [8.544, 9.396, 24.203], [6.792, 3.001, 24.626], [1.546, 2.672, 22.813], [1.546, 4.146, 24.202], [8.478, 0.863, 20.42], [3.296, 3.0, 24.627], [6.758, 1.786, 20.889], [5.102, 2.575, 19.837], [6.792, 1.562, 23.102], [10.201, 6.728, 21.074], [8.586, 6.598, 19.043], [8.547, 4.146, 24.202], [2.057, 5.651, 17.682], [6.984, 6.8, 21.04], [4.95, 6.004, 20.132], [10.295, 1.559, 23.101], [5.044, 5.397, 22.616], [4.954, 0.522, 19.176], [1.285, 6.717, 15.993], [6.894, 0.242, 15.441], [4.662, 0.589, 16.57], [7.489, 9.624, 20.243], [7.387, 3.482, 15.779], [9.231, 6.63, 16.484], [5.006, 3.218, 13.563], [5.102, 7.532, 12.951], [3.293, 6.762, 21.072], [2.854, 7.503, 13.959], [2.562, 3.891, 16.744], [8.73, 2.84, 14.637], [1.841, 10.43, 18.334], [7.679, 9.982, 11.799], [9.173, 0.453, 16.31], [1.331, 2.591, 19.445], [2.013, 5.239, 13.086], [0.568, 2.031, 16.775], [7.872, 8.584, 16.343], [2.661, 8.942, 16.314]]}, "structure_after_r2SCAN": {"cell_angstrom": [10.5, 10.5, 30.0], "elements": "O O O O O Si Si O Si Si Si Si O O O O O O Si O O O Si O Si Si O Si Si O O O O O O Si O O O O Si O O O O Si Si Si O O O Si Si Si O O O O O O O Si O O O Si O O Si Si O O Hf O O O Hf Hf O O O O Hf O O Hf O O Hf O Hf O O O Hf O O O O O Hf Hf O O O O O O O Hf O O O O O O O Hf Hf Hf Hf O O O O O Hf O O Hf Hf O O Hf Hf O O Hf Hf O Hf Hf O O O O Ac O Ga Ac Ga Ac O O O O O Ac Ac O Ac O O O", "tags": "00011101110100101100001110110011101000110001010010101100001001111000111112211211212111211122221112222112222221121112112221112222221211211211122111111111111111111111", "positions_angstrom": [[0.65, 7.372, 8.823], [7.923, 1.244, 9.052], [8.606, 9.774, 6.039], [2.702, 4.058, 11.126], [3.092, -0.036, 11.007], [7.575, 7.005, 10.196], [7.054, 9.508, 6.481], [7.357, 8.443, 13.777], [8.255, 2.801, 9.387], [6.426, 4.499, 11.095], [3.577, 5.791, 7.414], [2.588, 7.294, 15.501], [9.646, 9.429, 8.346], [1.666, 3.479, 5.487], [9.006, 7.865, 10.377], [0.365, 2.667, 7.585], [0.987, 1.432, 11.476], [5.146, 8.58, 15.241], [6.63, 6.561, 7.217], [2.725, 1.775, 7.108], [2.504, 6.864, 6.815], [7.392, 6.573, 8.661], [1.653, 2.535, 15.818], [2.712, 1.474, 15.305], [6.704, 8.966, 15.189], [6.426, 0.661, 8.789], [5.634, 0.506, 10.2], [10.062, 2.215, 11.556], [10.016, 9.482, 6.778], [9.395, 3.806, 5.714], [9.697, 2.823, 10.086], [7.622, 5.626, 11.036], [5.199, 9.849, 12.441], [0.58, 0.2, 6.595], [7.084, 3.183, 10.432], [1.262, 1.297, 7.598], [8.175, 3.65, 8.027], [7.003, 2.709, 5.788], [6.031, 4.379, 12.645], [6.471, 7.949, 10.833], [0.353, 3.848, 6.438], [1.536, 0.612, 9.027], [5.041, 6.431, 7.505], [4.561, 1.898, 12.251], [3.737, 4.37, 6.668], [1.352, 8.88, 17.438], [5.783, 1.675, 6.097], [3.136, 2.977, 6.103], [10.152, 3.555, 12.487], [4.432, 2.27, 5.37], [9.099, 0.803, 18.587], [7.929, 3.869, 6.44], [3.512, 5.203, 10.358], [1.568, 0.235, 10.578], [6.676, 9.743, 8.054], [6.801, 7.912, 6.312], [5.627, 1.62, 7.731], [6.175, 0.134, 5.655], [1.588, 7.507, 18.372], [0.434, 5.36, 7.055], [0.163, 8.031, 6.362], [10.264, 8.51, 9.542], [0.594, 9.39, 10.641], [3.362, 6.486, 11.352], [0.812, 3.298, 14.625], [0.928, 6.899, 7.268], [2.892, 5.455, 8.845], [7.207, 5.324, 6.33], [4.547, 0.485, 11.516], [9.776, 3.696, 14.091], [5.143, 4.923, 10.191], [6.538, 4.952, 16.175], [9.928, 2.867, 18.204], [1.416, -0.136, 22.564], [10.16, 7.969, 24.574], [3.8, 4.394, 14.335], [4.596, 4.382, 16.389], [3.163, 1.28, 23.048], [9.549, 5.237, 14.381], [10.21, 1.024, 21.046], [6.665, -0.09, 24.519], [3.08, 1.328, 20.92], [10.161, 6.529, 23.051], [3.994, 5.232, 18.337], [8.208, 2.751, 17.191], [8.038, 4.878, 20.368], [4.912, 7.643, 22.761], [3.586, 6.244, 16.236], [1.396, 7.336, 20.371], [5.556, 2.668, 15.205], [4.913, 9.117, 24.149], [8.424, 5.115, 22.565], [3.162, -0.089, 24.521], [8.409, 7.641, 22.763], [4.717, 9.367, 20.424], [5.002, 7.715, 19.534], [1.449, 5.256, 19.642], [6.659, 7.969, 24.577], [4.912, 2.395, 22.757], [6.664, 5.16, 24.52], [4.913, 3.866, 24.148], [1.807, 3.648, 20.725], [-0.119, 8.819, 16.822], [10.165, 5.16, 24.524], [3.163, 5.162, 24.522], [3.163, 7.971, 24.575], [8.424, -0.137, 22.565], [1.415, 5.114, 22.565], [10.165, -0.091, 24.522], [8.577, 7.833, 20.338], [9.197, 3.371, 20.03], [8.413, 2.392, 22.762], [4.871, 2.698, 17.825], [-0.12, 8.878, 20.224], [2.701, 9.081, 20.548], [1.412, 7.642, 22.764], [0.006, 4.653, 17.518], [1.431, 0.257, 20.21], [3.161, 6.531, 23.05], [6.66, 6.53, 23.051], [1.413, 9.116, 24.15], [3.712, 3.794, 20.488], [6.246, 4.161, 19.932], [9.001, 1.2, 12.145], [4.917, -0.132, 22.564], [10.164, 2.719, 24.572], [8.413, 9.115, 24.15], [6.661, 2.721, 24.574], [1.415, 2.392, 22.76], [1.415, 3.865, 24.149], [8.35, 0.624, 20.351], [3.165, 2.72, 24.574], [6.624, 1.537, 20.838], [4.963, 2.325, 19.737], [6.662, 1.282, 23.049], [10.06, 6.474, 21.028], [8.438, 6.362, 18.988], [8.416, 3.866, 24.149], [1.911, 5.443, 17.596], [6.871, 6.551, 21.002], [4.802, 5.753, 20.05], [10.164, 1.279, 23.048], [4.914, 5.116, 22.563], [4.82, 0.277, 19.084], [1.189, 6.508, 15.926], [6.764, 0.114, 15.319], [4.477, 0.399, 16.411], [7.346, 9.383, 20.215], [7.253, 3.289, 15.735], [9.036, 6.486, 16.406], [4.897, 3.176, 13.488], [5.005, 7.412, 12.909], [3.157, 6.498, 21.024], [2.727, 7.38, 13.922], [2.459, 3.697, 16.68], [8.603, 2.712, 14.58], [1.68, 10.203, 18.294], [7.61, 9.886, 11.866], [9.036, 0.281, 16.223], [1.195, 2.348, 19.402], [1.84, 5.182, 12.992], [0.462, 1.87, 16.704], [7.692, 8.501, 16.386], [2.526, 8.762, 16.279]]}, "run_times": ["melt and quench of 2 cells with the learned potential PET-MAD, 64 runs (164 atoms): 3,773 to 7,438 s each on 4 vCPUs (AMD EPYC).", "r²SCAN relaxation, 128 runs (164 atoms): 340 to 8,489 s each on 16 vCPUs (AMD EPYC, Intel Xeon).", "HSE06 single point, 4 runs (164 atoms): 819 to 1,460 s each on 16 vCPUs (AMD EPYC)."]}